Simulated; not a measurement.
{"fragment": "Ru(CH2CHCCH2)", "formula": "RuC4H5", "face": "Ru(10-15)", "about": "Part of a network of reactions for the thermal atomic layer deposition of Ru on itself. The slab was cut from the crystal at rev-vdW-DF2's lattice (a = 2.711, c = 4.276 Å), and is 7.2 Å thick, with its lowest 50% of atoms held. It has narrow (0001) terraces, between steps of both close-packed sorts. In rev-vdW-DF2's tests of this slab with Cl, CO and an adatom, a finer k-mesh than the energies' moved an energy of adsorption by up to 0.01 eV (0.6%), a wider cell (where the site was the same) by 0.01 eV (0.6%), and more held layers by 0.13 eV (7.0%), where the percentages are of those energies' mean size.", "method": "Plane-wave PAW DFT. rev-vdW-DF2 made the structures and vibrations, from starts that learned potentials proposed, and r²SCAN+rVV10, optB88-vdW and RPBE are single points on those structures. optB88-vdW is close kin to rev-vdW-DF2, so their agreement shows little, and RPBE has no dispersion, so it binds large fragments too weakly. A star marks what is adsorbed. Each fragment is alone in its cell on a clean face, where a film that grows is crowded and rough. Energies are electronic, with no zero-point energy unless they say so. The slab is Ru80, with its lowest 40 atoms held, in a cell of 1.35 nm² by 25 Å, with a dipole correction. Its k-mesh is 2×2 shifted for structures and 3×3 for energies, which are extrapolated from a Gaussian smearing of 0.2 eV. Each energy had a search for lower electronic states. rev-vdW-DF2's also tested for a magnet, and the other methods have spin only where it found one. Free molecules and solids were relaxed in rev-vdW-DF2 too, in cells and meshes of their own, and each method has one cutoff for them and the slab. Atoms count as bonded within 1.22 times the sum of their covalent radii plus 0.1 Å, and hollows of different stacking aren't told apart. Wavenumbers are with the slab held still, so by the reduced mass the stretch of a bond to one of its atoms is too low, by up to about half where that atom is much the lighter.", "search": "The learned potential PET-MAD relaxed 112 starts, which were made by docking it at random sites. It then tried 96 changes to the lowest. Another learned potential relaxed 144 more starts. DFT relaxed 5 of the proposed structures.", "known_errors": ["Against 9 binding energies of H, O and small molecules on Ru, Rh and Ir, derived from measurements, the mean absolute error was 0.33 eV (29% of the mean size) in rev-vdW-DF2, 0.49 (43%) in r²SCAN+rVV10, 0.33 (29%) in optB88-vdW and 0.29 (25%) in RPBE. In rev-vdW-DF2, all of them were too strong. RPBE's error is mostly that of NH₃ and two alkanes, which it binds too weakly or not at all. In rev-vdW-DF2, 7 differences between them of over 0.2 eV (0.61 on average) were 25% off, and 100% had the right sign. So rev-vdW-DF2 missed our pass mark (0.2 eV and 25%, with differences under 50% off and 85% right in sign). Trends between faces are barely tested. No measured case had a halogen, a precursor or a large ligand, or was on Mo or a compound.", "In all 26 whole reactions that were checked against tabulated enthalpies (of metal halides, carbonyls and RuO₄), all four methods put the way from the gaseous precursor to the film too far uphill, by a mean 1.6 to 1.9 eV a molecule (47% to 57% of the mean size). Their spread doesn't show this error, and how it's shared among the steps is unknown.", "A random 75 early fragments were searched again, about three times as hard and from another seed. In rev-vdW-DF2 that found a state over 0.1 eV lower (3% of a mean formation energy) in 6 of them, by at most 0.8 eV. The larger ones among them had had about 50 to 65 starts on PET-MAD, where later ones have 112."], "first_starts_that_became_something_else_on_PET-MAD": {"Ru(CH2CH)(CH2C)*": 2, "RuH(CH2CCHCH)*": 1, "Ru* + CH2CHCCH2*": 1, "RuH(CH2CCCH2)*": 1}, "formation_energy_eV": {"reaction": "Ru(solid) + 4 CH4(g) → Ru(CH2CHCCH2)* + 5.5 H2(g)", "rev-vdW-DF2": 2.95, "r²SCAN+rVV10": 3.17, "optB88-vdW": 3.0, "RPBE": 4.38, "range": "1.43 eV, 42% of their mean size (0.22 eV without RPBE)", "signs": "agree"}, "in_rev-vdW-DF2": {"bonded": "Ru to 5 Ru; C to 1 Ru (×2); C to 3 Ru", "bonds_to_the_slab_Å": {"Ru1–Ru(s)": [2.49, 2.49, 2.54, 2.55, 2.73], "C2–Ru(s)": [2.12], "C5–Ru(s)": [2.06, 2.36, 2.47], "C6–Ru(s)": [2.37]}, "own_bonds_Å": {"C2–C5": 1.45, "Ru1–C6": 2.52, "C5–C6": 1.45, "Ru1–C8": 2.08, "C6–C8": 1.46}, "bader_charge_e": -0.45, "bader_charges_e": {"Ru1": 0.15, "C2": -0.18, "C5": -0.27, "C6": -0.13, "C8": -0.2}, "work_function_eV": {"clean": 4.87, "with_it": 4.6}, "d_band_centre_of_the_bonded_atoms_when_clean_eV": -1.42, "largest_move_of_a_slab_atom_Å": 0.16, "wavenumbers_cm-1": "79 147 155 174 181 187 289 310 386 478 500 569 580 611 827 851 873 893 1003 1032 1112 1248 1318 1380 1396 2944 2952 2963 3014 3042", "poses_and_their_eV_above_it_on_the_structures_mesh": [["Ru to 5 Ru; C to 1 Ru (×2); C to 3 Ru", 0.0], ["Ru to 5 Ru; C to 2 Ru; C to 1 Ru (×2)", 0.23], ["Ru to 5 Ru; C to 2 Ru (×2); H to 1 Ru", 0.32], ["Ru to 5 Ru; C to 2 Ru; C to 1 Ru", 0.38]], "structure_Å": "Ru1 0.00 0.00 0.60; C2 -4.26 0.32 2.03; H3 -3.76 1.04 2.68; H4 -5.28 0.06 2.38; C5 -3.50 -0.76 1.44; C6 -2.08 -0.96 1.65; H7 -1.78 -2.02 1.64; C8 -1.15 -0.07 2.33; H9 -1.51 0.92 2.63; H10 -0.48 -0.54 3.07; Ru(s) -0.38 1.33 -1.46; Ru(s) -0.07 -1.48 -1.47; Ru(s) -2.42 -0.35 -0.61; Ru(s) 1.85 1.51 -0.13; Ru(s) 2.13 -1.18 -0.12; Ru(s) -4.76 0.83 0.03; Ru(s) -4.43 -1.91 0.01"}, "run_times": ["a search for a fragment's poses with the learned potential PET-MAD (90 atoms): 1,396 s on 16 vCPUs (Intel Xeon).", "relaxations with a learned potential, and not DFT (90 atoms): 40 s on one shared H100.", "rev-vdW-DF2 relaxation of a slab, 6 runs (80 to 90 atoms): 45 to 885 s each on 16 vCPUs (AMD EPYC, Intel Xeon).", "rev-vdW-DF2 single point on a slab, with a search for lower electronic states, 3 runs (80 to 90 atoms): 31 to 1,509 s each on 16 vCPUs (AMD EPYC, Intel Xeon).", "r²SCAN+rVV10 single point on a slab, with a search for lower electronic states, 2 runs (80 to 90 atoms): 170 to 499 s each on 16 vCPUs (AMD EPYC, Intel Xeon).", "optB88-vdW single point on a slab, with a search for lower electronic states, 2 runs (80 to 90 atoms): 45 to 95 s each on 16 vCPUs (AMD EPYC, Intel Xeon).", "RPBE single point on a slab, with a search for lower electronic states, 2 runs (80 to 90 atoms): 39 to 61 s each on 16 vCPUs (AMD EPYC).", "rev-vdW-DF2 force constants of an adsorbate by finite differences in the DFT code, 2 runs (90 atoms): 761 to 2,704 s each on 16 vCPUs (AMD EPYC, Intel Xeon)."]}